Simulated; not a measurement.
{"formula": "Eu2MgSi2O7", "space_group": "P-42_1m", "property": "phonon spectrum", "method": {"name": "harmonic phonons by finite displacements in r²SCAN", "program": "The DFT code for the forces and phonopy 4.13 for the interpolation, with our own scripts for the force constants and sums", "known_error": "In our tests of r²SCAN on magnetic insulators, mostly with a U, the highest optical frequency at Γ, without any longitudinal shift, was typically 1% from the measured one and at worst 35% (17 crystals), and the entropy, which lacks the spins' part, up to 22% too low (4)."}, "notes": ["The force constants are from frozen waves at 6 distinct wavevectors, on a superlattice that is at least 10 Å across.", "The sums over the modes are given whether or not the crystal survives to each temperature, and leave out anharmonicity, thermal expansion and the spins' part.", "An instability between the calculated wavevectors could be missed, as could a weak one to a uniform strain.", "The Debye temperature is that of a Debye spectrum with the same mean frequency, and can lie far from the usual one, which rests on the sound waves.", "The dispersion's lines are in the reciprocal axes of the conventional cell, and run from Γ up to the wave that doubles the primitive cell. A point with * is interpolated, which is least sure for the lowest branches, and can make a real mode imaginary. Without the LO–TO splitting, its longitudinal modes may be too low at ζ = 0, and any interpolated point is less sure.", "The remaining notes are on the crystal's structure and ground state.", "r²SCAN can make the volume of a compound of divalent Eu 5% too small.", "r²SCAN puts europium's filled 4f states too high, so the real gap may be much wider than r²SCAN's.", "r²SCAN can choose the wrong magnetic order, or give one to a crystal that really has none."], "caution": "Some of these results are doubtful; see the notes after them.", "structure": {"cell": {"a": 7.999, "c": 5.15}, "sites": [["Eu", "4e", 0.1644, 0.6644, 0.4912], ["Mg", "2a", 0, 0, 0], ["Si", "4e", 0.3608, 0.8608, 0.0557], ["O", "2c", 0, 0.5, 0.8395], ["O", "4e", 0.359, 0.859, 0.744], ["O", "8f", 0.0795, 0.1896, 0.801]], "relaxed_in": "r²SCAN", "starting_structure": "a measured one from the Crystallography Open Database"}, "values": {"has_imaginary_modes": false, "highest_frequency_cm-1": 1046, "optical_frequencies_at_gamma_cm-1": [64, 70, 70, 81, 83, 98, 98, 117, 121, 121, 127, 151, 157, 157, 159, 180, 186, 186, 190, 190, 199, 200, 218, 218, 229, 249, 250, 275, 286, 300, 313, 313, 349, 349, 359, 378, 378, 430, 436, 452, 452, 462, 468, 476, 492, 492, 504, 560, 560, 581, 592, 592, 599, 636, 654, 840, 840, 896, 896, 918, 922, 922, 967, 967, 975, 984, 987, 1006, 1006], "frequencies_at_zone_boundary_cm-1": {"X": [52, 52, 58, 58, 76, 76, 81, 81, 94, 94, 110, 110, 138, 138, 148, 148, 164, 164, 170, 170, 185, 185, 202, 202, 224, 224, 239, 239, 258, 258, 270, 270, 308, 308, 321, 321, 343, 343, 365, 365, 444, 444, 464, 464, 470, 470, 492, 492, 518, 518, 537, 537, 584, 584, 602, 602, 649, 649, 844, 844, 896, 896, 920, 920, 951, 951, 979, 979, 985, 985, 1009, 1009], "M": [62, 62, 69, 69, 74, 74, 78, 78, 93, 93, 115, 115, 131, 131, 139, 139, 156, 156, 185, 185, 187, 187, 204, 204, 208, 208, 243, 243, 267, 267, 284, 284, 306, 306, 310, 310, 324, 324, 388, 388, 445, 445, 456, 456, 475, 475, 486, 486, 513, 513, 546, 546, 572, 572, 606, 606, 656, 656, 846, 846, 898, 898, 918, 918, 950, 950, 981, 981, 984, 984, 1010, 1010], "Z": [65, 65, 67, 70, 80, 84, 84, 91, 91, 97, 104, 104, 113, 124, 131, 131, 140, 140, 160, 160, 182, 193, 193, 204, 215, 216, 216, 229, 239, 244, 282, 283, 316, 316, 326, 339, 353, 353, 390, 390, 428, 440, 457, 457, 475, 475, 477, 485, 485, 508, 555, 555, 580, 580, 582, 616, 644, 644, 841, 841, 897, 902, 921, 921, 927, 962, 984, 984, 995, 1000, 1000, 1046], "R": [68, 68, 71, 71, 74, 74, 93, 93, 94, 94, 105, 105, 118, 118, 123, 123, 154, 154, 174, 174, 179, 179, 197, 197, 225, 225, 229, 229, 251, 251, 273, 273, 304, 304, 329, 329, 348, 348, 375, 375, 447, 447, 463, 463, 472, 472, 483, 483, 513, 513, 534, 534, 576, 576, 606, 606, 646, 646, 844, 844, 898, 898, 924, 924, 943, 943, 988, 988, 997, 997, 1019, 1019], "A": [69, 69, 74, 74, 75, 75, 83, 83, 89, 89, 117, 117, 118, 118, 124, 124, 164, 164, 179, 179, 185, 185, 192, 192, 201, 201, 230, 230, 268, 268, 286, 286, 301, 301, 323, 323, 335, 335, 378, 378, 450, 450, 457, 457, 473, 473, 491, 491, 496, 496, 544, 544, 576, 576, 602, 602, 651, 651, 847, 847, 899, 899, 918, 918, 949, 949, 993, 993, 1002, 1002, 1007, 1007]}, "dispersion_cm-1": {"(ζ, 0, 0)": {"ζ = 0": [0, 0, 0, 64, 70, 70, 81, 83, 98, 98, 117, 121, 121, 127, 151, 157, 157, 159, 180, 186, 186, 190, 190, 199, 200, 218, 218, 229, 249, 250, 275, 286, 300, 313, 313, 349, 349, 359, 378, 378, 430, 436, 452, 452, 462, 468, 476, 492, 492, 504, 560, 560, 581, 592, 592, 599, 636, 654, 840, 840, 896, 896, 918, 922, 922, 967, 967, 975, 984, 987, 1006, 1006], "ζ = 1/4*": [30, 33, 52, 65, 68, 72, 79, 80, 96, 100, 114, 117, 128, 135, 141, 150, 162, 170, 173, 176, 187, 187, 197, 199, 213, 221, 222, 240, 246, 257, 268, 287, 307, 308, 317, 329, 351, 355, 363, 371, 439, 442, 459, 461, 470, 471, 479, 482, 500, 513, 548, 554, 584, 587, 596, 602, 641, 653, 841, 844, 894, 897, 919, 922, 936, 959, 970, 981, 984, 986, 1006, 1010], "ζ = 1/2": [52, 52, 58, 58, 76, 76, 81, 81, 94, 94, 110, 110, 138, 138, 148, 148, 164, 164, 170, 170, 185, 185, 202, 202, 224, 224, 239, 239, 258, 258, 270, 270, 308, 308, 321, 321, 343, 343, 365, 365, 444, 444, 464, 464, 470, 470, 492, 492, 518, 518, 537, 537, 584, 584, 602, 602, 649, 649, 844, 844, 896, 896, 920, 920, 951, 951, 979, 979, 985, 985, 1009, 1009]}, "(ζ, ζ, 0)": {"ζ = 0": [0, 0, 0, 64, 70, 70, 81, 83, 98, 98, 117, 121, 121, 127, 151, 157, 157, 159, 180, 186, 186, 190, 190, 199, 200, 218, 218, 229, 249, 250, 275, 286, 300, 313, 313, 349, 349, 359, 378, 378, 430, 436, 452, 452, 462, 468, 476, 492, 492, 504, 560, 560, 581, 592, 592, 599, 636, 654, 840, 840, 896, 896, 918, 922, 922, 967, 967, 975, 984, 987, 1006, 1006], "ζ = 1/4*": [38, 43, 66, 69, 71, 72, 76, 80, 96, 99, 110, 119, 123, 130, 149, 152, 163, 164, 168, 178, 185, 194, 199, 201, 206, 220, 231, 244, 249, 260, 267, 288, 311, 312, 320, 325, 334, 340, 359, 384, 440, 447, 458, 463, 467, 481, 482, 487, 494, 525, 534, 556, 577, 585, 601, 605, 645, 654, 843, 845, 894, 898, 919, 920, 943, 955, 973, 983, 984, 986, 1007, 1011], "ζ = 1/2": [62, 62, 69, 69, 74, 74, 78, 78, 93, 93, 115, 115, 131, 131, 139, 139, 156, 156, 185, 185, 187, 187, 204, 204, 208, 208, 243, 243, 267, 267, 284, 284, 306, 306, 310, 310, 324, 324, 388, 388, 445, 445, 456, 456, 475, 475, 486, 486, 513, 513, 546, 546, 572, 572, 606, 606, 656, 656, 846, 846, 898, 898, 918, 918, 950, 950, 981, 981, 984, 984, 1010, 1010]}, "(0, 0, ζ)": {"ζ = 0": [0, 0, 0, 64, 70, 70, 81, 83, 98, 98, 117, 121, 121, 127, 151, 157, 157, 159, 180, 186, 186, 190, 190, 199, 200, 218, 218, 229, 249, 250, 275, 286, 300, 313, 313, 349, 349, 359, 378, 378, 430, 436, 452, 452, 462, 468, 476, 492, 492, 504, 560, 560, 581, 592, 592, 599, 636, 654, 840, 840, 896, 896, 918, 922, 922, 967, 967, 975, 984, 987, 1006, 1006], "ζ = 1/4*": [45, 45, 64, 76, 76, 76, 80, 91, 94, 94, 115, 119, 119, 121, 138, 147, 147, 147, 168, 172, 172, 191, 191, 200, 217, 217, 221, 223, 244, 247, 279, 284, 312, 315, 315, 351, 351, 352, 384, 384, 429, 438, 455, 455, 468, 472, 477, 489, 489, 506, 558, 558, 571, 586, 586, 608, 647, 649, 841, 841, 897, 900, 921, 921, 922, 969, 976, 976, 990, 1003, 1003, 1016], "ζ = 1/2": [65, 65, 67, 70, 80, 84, 84, 91, 91, 97, 104, 104, 113, 124, 131, 131, 140, 140, 160, 160, 182, 193, 193, 204, 215, 216, 216, 229, 239, 244, 282, 283, 316, 316, 326, 339, 353, 353, 390, 390, 428, 440, 457, 457, 475, 475, 477, 485, 485, 508, 555, 555, 580, 580, 582, 616, 644, 644, 841, 841, 897, 902, 921, 921, 927, 962, 984, 984, 995, 1000, 1000, 1046]}}, "density_of_states": {"bin_width_cm-1": 100, "percent_of_modes": [14, 18, 13, 11, 12, 8, 5, 0, 5, 11, 3]}, "mean_frequency_cm-1": 420, "mean_frequency_by_element_cm-1": {"Eu": 98, "Mg": 368, "Si": 586, "O": 473}, "debye_temperature_of_the_mean_frequency_K": 807, "widest_gap_cm-1": 184, "branch_groups": [{"branches": 40, "range_cm-1": [0, 390], "kinetic_energy_percent": {"O": 51, "Eu": 30}}, {"branches": 12, "range_cm-1": [428, 560], "kinetic_energy_percent": {"O": 72, "Si": 16, "Mg": 12}}, {"branches": 4, "range_cm-1": [571, 616], "kinetic_energy_percent": {"O": 70, "Mg": 15, "Si": 14}}, {"branches": 2, "range_cm-1": [636, 656], "kinetic_energy_percent": {"Si": 55, "O": 42}}, {"branches": 2, "range_cm-1": [840, 847], "kinetic_energy_percent": {"O": 87, "Si": 12}}, {"branches": 2, "range_cm-1": [893, 902], "kinetic_energy_percent": {"O": 78, "Si": 20}}, {"branches": 10, "range_cm-1": [918, 1046], "kinetic_energy_percent": {"O": 62, "Si": 38}}], "zero_point_energy_meV_per_atom": 78.2, "vibrational_free_energy_meV_per_atom": {"50 K": 78, "100 K": 76, "200 K": 66, "298 K": 49, "600 K": -38, "1000 K": -205}, "vibrational_entropy_J_per_K_mol_atoms": {"50 K": 1.9, "100 K": 5.9, "200 K": 13.6, "298 K": 19.9, "600 K": 34.0, "1000 K": 45.8}, "isochoric_heat_capacity_J_per_K_mol_atoms": {"50 K": 3.8, "100 K": 8.2, "200 K": 14.0, "298 K": 17.6, "600 K": 22.2, "1000 K": 23.9}, "isochoric_specific_heat_at_298_K_J_per_g_K": 0.425, "mean_on_site_force_constant_N_per_m": {"Eu": 107, "Mg": 231, "Si": 740, "O": 289}, "rms_displacement_along_one_axis_at_298_K_Å": {"Eu": 0.087, "Mg": 0.079, "Si": 0.071, "O": 0.095}, "rms_displacement_along_one_axis_at_0_K_Å": {"Eu": 0.036, "Mg": 0.05, "Si": 0.042, "O": 0.059}, "rms_displacement_by_axis_at_298_K_Å": {"Eu": {"c": 0.084, "perpendicular to c": 0.088}, "Mg": {"c": 0.085, "perpendicular to c": 0.075}, "Si": {"c": 0.067, "perpendicular to c": 0.072}, "O": {"c": 0.086, "perpendicular to c": 0.1}}}, "ground_state": {"method": "r²SCAN", "program": "dft", "energy_above_hull_meV_per_atom": 0, "magnetic_order": "ferromagnetic", "kind_of_order_is_decided_in_this_method": false}, "notes_on_the_results": {"notes": ["With so small a gap the electrons are smeared by 0.15 eV, as a metal's are, which can put some of them across it.", "The band gap in r²SCAN is too small for Born charges, so the LO–TO splitting is left out near Γ, and the top of each band of modes may be too low. So may the highest frequency, and any gap between the bands may be too wide or not be real.", "The zone's boundary is listed only where a wave doubles the cell. The softest mode there has 68% of its kinetic energy on Eu and 21% on O, and moves the atoms mostly along c.", "The forces are those of its calculated ferromagnetic order at 0 K.", "The remaining notes are on the crystal's structure and ground state.", "The magnetic order is undecided, since the lowest states are too close to rank with confidence.", "The gap depends on the order: in r²SCAN and on the same k-points, another state, with opposed spins and no net moment, has a gap that is 0.12 eV wider."]}, "run_times": {"this_property": ["r²SCAN single point, 93 runs (spin-polarised): from 32 s (24 atoms, 128 k-points) to 2.7 min (48 atoms, 4×4×4 k-mesh) on 16 vCPUs (AMD EPYC), summing to 2.8 h.", "phonopy, phonon spectrum and thermal properties from given force constants (24 atoms): 2 s on 4 vCPUs (Intel Xeon).", "phonopy, phonon density of states from given force constants (24 atoms): 1 s on 4 vCPUs (Intel Xeon).", "phonopy, phonon dispersion from given force constants (24 atoms): 1 s on 4 vCPUs (Intel Xeon).", "Together these used 44 vCPU-hours."]}}